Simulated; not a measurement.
{"formula": "Bi2Se2S", "space_group": "R3m", "property": "dielectric response", "method": {"name": "r²SCAN perturbation theory for the field, and r²SCAN+rVV10 finite displacements for the vibrations, at 0 K", "program": "dft", "known_error": "In our tests of r²SCAN on salts of Pb or Bi, without spin–orbit coupling, the static permittivity was typically 17% from the measured one and up to 68% (12 crystals), and the electronic permittivity was typically 26% too low where it was over 10 (6 crystals)."}, "notes": ["r²SCAN can greatly overstate the polar distortion of a salt of Pb or Bi, and the frequencies and the static permittivity may then be well off.", "The indices and the reflectance, at normal incidence, hold well below the gap and above the vibrations, and the polarisability is by Clausius and Mossotti's relation. A single permittivity is a mean over directions, and the single index and the reflectance follow from the mean electronic permittivity. The principal indices are listed lowest first, and the birefringence is their spread.", "Tensors have x along a and y in the plane of a and b, and a Born tensor is that of the atom at its site's listed position, with a row for each direction of the field. An element's sites are numbered in the structure's order.", "The listed frequencies are harmonic, at Γ and transverse, with each degenerate set given once. Stability away from Γ wasn't calculated.", "The static permittivity is for a cell that keeps its shape, so it leaves out any part from a piezoelectric strain.", "The remaining notes are on the crystal's structure and ground state.", "The ground state's two gaps alone don't show whether spin–orbit coupling has inverted the bands.", "Without spin–orbit coupling, the gap in r²SCAN+rVV10 of a compound of Pb, Bi or Po can be far wider than the real one, as it is in PbTe and Bi₂Te₃.", "With spin–orbit coupling a gap in r²SCAN+rVV10 is usually too narrow, unless the bands are inverted, so it needn't be nearer the real one than the gap without."], "caution": "Some of these results are doubtful; see the notes after them.", "structure": {"cell": {"a": 4.104, "c": 28.899}, "sites": [["Bi", "3a", 0, 0, 0], ["Bi", "3a", 0, 0, 0.1981], ["Se", "3a", 0, 0, 0.3876], ["Se", "3a", 0, 0, 0.5985], ["S", "3a", 0, 0, 0.8168]], "relaxed_in": "r²SCAN+rVV10", "starting_structure": "a calculated one from the Open Quantum Materials Database"}, "values": {"static_permittivity": 57.9, "electronic_permittivity": 14.2, "ionic_permittivity": 43.6, "refractive_index": 3.77, "principal_refractive_indices": [3.131, 4.053, 4.053], "birefringence": 0.922, "reflectance_below_the_gap": 0.337, "electronic_polarisability_Å3_per_formula_unit": 27.3, "static_permittivity_tensor": [[80.5, 0, 0], [0, 80.5, 0], [0, 0, 12.6]], "electronic_permittivity_tensor": [[16.4, 0, 0], [0, 16.4, 0], [0, 0, 9.8]], "born_charges_e": [{"site": "Bi1", "mean": 4.85, "tensor": [[6.12, 0, 0], [0, 6.12, 0], [0, 0, 2.31]]}, {"site": "Bi2", "mean": 5.35, "tensor": [[6.74, 0, 0], [0, 6.74, 0], [0, 0, 2.56]]}, {"site": "Se1", "mean": -2.73, "tensor": [[-3.78, 0, 0], [0, -3.78, 0], [0, 0, -0.63]]}, {"site": "Se2", "mean": -3.98, "tensor": [[-4.5, 0, 0], [0, -4.5, 0], [0, 0, -2.95]]}, {"site": "S", "mean": -3.49, "tensor": [[-4.58, 0, 0], [0, -4.58, 0], [0, 0, -1.29]]}], "infrared_active_frequencies_cm-1": [41, 78, 80, 138, 154, 182, 194, 242], "permittivity_that_each_adds": [0.51, 0.02, 39.3, 0.54, 0.68, 0.12, 2.33, 0.1], "other_optical_frequencies_cm-1": [], "highest_polar_longitudinal_frequency_cm-1": 246}, "ground_state": {"method": "r²SCAN+rVV10", "program": "dft", "energy_above_hull_meV_per_atom": 23, "magnetic_order": "none"}, "notes_on_the_results": {"notes": ["The least direct gap is only 0.87 eV in r²SCAN, whose gaps are usually too narrow, and spin–orbit coupling is left out, so the electronic permittivity and the figures that follow from it may be far off.", "Of the 43.6 that the ions add to the mean permittivity, 39.3 comes from the vibration at 80 cm⁻¹ (kinetic energy 66% Se and 28% Bi). The lowest vibration that adds 0.1 or more is at 41 cm⁻¹ (89% Bi), and adds 0.51. The polar vibrations' mean frequency, weighted by what each adds and taken over inverse squares, is 81 cm⁻¹.", "The lowest optical vibration's kinetic energy is 89% Bi, and the highest one's 86% S and 12% Bi.", "Spin–orbit coupling more than halves the gap in r²SCAN+rVV10, so these values, which leave it out, may be far off.", "The remaining notes are on the crystal's structure and ground state.", "The crystal lies 23 meV per atom above another structure of this formula, one built by analogy with a form of Bi₂Te₂S, in space group R-3m."]}, "run_times": {"this_property": ["r²SCAN+rVV10 finite-difference Γ-point phonons with their ground state (5 atoms, 200 k-points): 34 s on 16 vCPUs (AMD EPYC).", "r²SCAN DFPT permittivity and Born charges with their ground state (5 atoms, 200 k-points, 675-point k-mesh for the density and further k-points of its own for the field's response): 57 s on 16 vCPUs (AMD EPYC).", "Together these used 24 vCPU-minutes."]}}